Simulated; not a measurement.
{"formula": "Si3H", "space_group": "R-3m", "property": "relaxed structure and formation energy", "method": {"name": "r²SCAN+rVV10", "program": "dft", "known_error": "On layered crystals in our tests, it missed measured formation enthalpies by 0.08 eV per atom and volumes by 1.9% on average. Its competing phases and elements may have used any of our builds. Put on one zero, their energies agreed within 0.13 meV per atom in nine of ten, but about one magnetic run in fifty ended in another state."}, "notes": ["A learned potential took the relaxation's first steps, and DFT finished it. No distortion of lower symmetry was looked for, except any that an order of spins or orbitals brings, so the crystal may be unstable against one.", "The hull is built from a list of measured and predicted phases of these elements, in the same method. Most of those were relaxed by a learned potential and then loosely by DFT, which in a few left the potential's cell as it was.", "The formation energy leaves out zero-point energy, which matters with so much hydrogen.", "A label such as Si1 counts that element's sites, in the structure's order.", "The formation energy is relative to diamond Si and H₂ molecules."], "caution": "Some of these results are doubtful; see the notes after them.", "values": {"formation_energy_eV_per_atom": 0.036, "energy_above_hull_meV_per_atom": 37, "cohesive_energy_eV_per_atom": 4.16, "band_gap_eV": 1.02, "gap_is_direct": false, "least_direct_gap_eV": 1.7, "density_g_per_cm3": 1.98, "volume_Å3_per_atom": 17.89, "magnetic_order": "none", "dimensions_of_bonding": 2, "is_polar": false, "nearest_neighbours_Å": {"Si–H": 1.49, "Si–Si": 2.34}, "neighbours": {"Si1": "4 Si (3 at 2.34 and 1 at 2.37 Å) [tetrahedron]", "Si2": "4 Si (3 at 2.36 and 1 at 2.37 Å) [tetrahedron]", "Si3": "1 H at 1.49 Å and 3 Si at 2.34 Å", "H": "1 Si at 1.49 Å"}, "lowest_mixture_of_other_formulas": [{"formula": "Si", "share_of_atoms": 0.75}, {"formula": "H2", "space_group": "I4/mmm", "share_of_atoms": 0.25, "formation_energy_eV_per_atom": -0.004, "structure_is_from": "the Materials Project"}], "energy_above_that_mixture_meV_per_atom": 37}, "structure": {"cell": {"a": 3.84, "c": 33.631}, "sites": [["Si", "6c", 0, 0, 0.0844], ["Si", "6c", 0, 0, 0.1548], ["Si", "6c", 0, 0, 0.2716], ["H", "6c", 0, 0, 0.3159]], "relaxed_in": "r²SCAN+rVV10", "before_relaxation": {"source": "a calculated one from the Materials Project", "space_group": "R-3m", "cell": {"a": 3.84, "c": 35.157}, "sites": [["Si", "6c", 0, 0, 0.088], ["Si", "6c", 0, 0, 0.1553], ["Si", "6c", 0, 0, 0.267], ["H", "6c", 0, 0, 0.3095]]}}, "notes_on_the_results": {"notes": ["The strongest bonds, judged by their lengths, form layers, and the shortest contact between those is H–H at 2.51 Å.", "Another structure of this formula, one from the Materials Project in space group P-3m1, is level with the crystal, and has nearly the same volume.", "No moments survive from a start with parallel spins.", "The band gap is indirect, from Γ to the zone-boundary point k = (0, 0.5, 1). The least direct gap lies at Γ. Here k is in the reciprocal axes of the conventional cell.", "At its size, the gap in r²SCAN+rVV10 is typically 20 to 40% too narrow, by our tests, and can be under half the real one."]}, "run_times": {"relaxation_and_ground_state": ["The learned potential PET-MAD, first guess at the structure, which DFT may not use (8 atoms): 12 s on 4 vCPUs (Intel Xeon).", "r²SCAN+rVV10 single point (8 atoms, 100 k-points, spin-polarised): 8 s on 4 vCPUs (Intel Xeon).", "r²SCAN+rVV10 relaxation (8 atoms, 100 k-points, 9 steps): 20 s on 4 vCPUs (Intel Xeon).", "r²SCAN+rVV10 relaxation (8 atoms, 338 k-points, 3 steps): 3 s on 16 vCPUs (AMD EPYC).", "r²SCAN+rVV10 single point with band energies, 2 runs (8 atoms, 100 k-points): 5 s (bands at 8 k-points) and 10 s (bands at 60 k-points) on 4 vCPUs (Intel Xeon).", "Together these used 4.5 vCPU-minutes."]}}